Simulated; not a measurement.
{"formula": "Hf3O3N2", "space_group": "Cm", "property": "dielectric response", "method": {"name": "r²SCAN perturbation theory, at 0 K", "program": "dft"}, "notes": ["The indices and the reflectance, at normal incidence, hold well below the gap and above the vibrations, and the polarisability is by Clausius and Mossotti's relation. A single permittivity is a mean over directions, and the single index and the reflectance follow from the mean electronic permittivity. The principal indices are listed lowest first, and the birefringence is their spread.", "Tensors have x along a and y in the plane of a and b, and a Born tensor is that of the atom at its site's listed position, with a row for each direction of the field. An element's sites are numbered in the structure's order.", "The listed frequencies are harmonic, at Γ and transverse, with each degenerate set given once. Stability away from Γ wasn't calculated.", "The static permittivity is for a cell that keeps its shape, so it leaves out any part from a piezoelectric strain.", "The values leave out spin–orbit coupling.", "The remaining notes are on the crystal's structure and ground state.", "The gap in r²SCAN is typically 20 to 30% too narrow, by our tests."], "caution": "Some of these results are doubtful; see the notes after them.", "structure": {"cell": {"a": 10.465, "b": 4.037, "c": 10.541, "beta": 90.37}, "sites": [["Hf", "2a", 0, 0, 0], ["Hf", "2a", 0.0023, 0, 0.378], ["Hf", "2a", 0.0527, 0, 0.6809], ["Hf", "2a", 0.6686, 0, 0.1891], ["Hf", "2a", 0.7135, 0, 0.5004], ["Hf", "2a", 0.7164, 0, 0.8716], ["O", "2a", 0.1076, 0, 0.1846], ["O", "2a", 0.1689, 0, 0.866], ["O", "2a", 0.8147, 0, 0.3211], ["O", "2a", 0.8191, 0, 0.0563], ["O", "2a", 0.9043, 0, 0.5531], ["O", "2a", 0.9083, 0, 0.8248], ["N", "2a", 0.1591, 0, 0.5114], ["N", "2a", 0.5565, 0, 0.3553], ["N", "2a", 0.5621, 0, 0.0102], ["N", "2a", 0.6225, 0, 0.6931]], "relaxed_in": "r²SCAN", "starting_structure": "a calculated one from the Alexandria database"}, "values": {"static_permittivity": 16.9, "electronic_permittivity": 5.04, "ionic_permittivity": 11.9, "refractive_index": 2.25, "principal_refractive_indices": [2.131, 2.248, 2.351], "birefringence": 0.22, "reflectance_below_the_gap": 0.147, "electronic_polarisability_Å3_per_formula_unit": 15.3, "static_permittivity_tensor": [[11.8, 0, 0.2], [0, 16.6, 0], [0.2, 0, 22.3]], "electronic_permittivity_tensor": [[4.54, 0, 0.03], [0, 5.53, 0], [0.03, 0, 5.05]], "born_charges_e": [{"site": "Hf1", "mean": 4.95, "tensor": [[4.98, 0, 0.32], [0, 5.44, 0], [0.26, 0, 4.41]]}, {"site": "Hf2", "mean": 4.82, "tensor": [[4.92, 0, 0.05], [0, 5.45, 0], [0.48, 0, 4.08]]}, {"site": "Hf3", "mean": 4.77, "tensor": [[3.8, 0, -0.21], [0, 5.07, 0], [-0.47, 0, 5.43]]}, {"site": "Hf4", "mean": 5.2, "tensor": [[4.26, 0, -0.07], [0, 4.37, 0], [-0.15, 0, 6.96]]}, {"site": "Hf5", "mean": 4.85, "tensor": [[4.65, 0, -0.19], [0, 5.47, 0], [-0.05, 0, 4.42]]}, {"site": "Hf6", "mean": 5.03, "tensor": [[5.02, 0, 0.36], [0, 4.69, 0], [0.19, 0, 5.38]]}, {"site": "O1", "mean": -2.73, "tensor": [[-1.4, 0, -0.12], [0, -3.81, 0], [-0.1, 0, -2.98]]}, {"site": "O2", "mean": -2.77, "tensor": [[-1.84, 0, 0.02], [0, -4.07, 0], [0.08, 0, -2.4]]}, {"site": "O3", "mean": -2.71, "tensor": [[-4.09, 0, -0.52], [0, -1.0, 0], [-1.0, 0, -3.06]]}, {"site": "O4", "mean": -2.71, "tensor": [[-4.07, 0, 0.48], [0, -0.93, 0], [0.85, 0, -3.13]]}, {"site": "O5", "mean": -2.47, "tensor": [[-4.01, 0, -0.46], [0, -0.77, 0], [-0.65, 0, -2.62]]}, {"site": "O6", "mean": -2.66, "tensor": [[-3.82, 0, 0.32], [0, -1.04, 0], [0.64, 0, -3.12]]}, {"site": "N1", "mean": -3.43, "tensor": [[-2.26, 0, 0.07], [0, -5.0, 0], [-0.06, 0, -3.04]]}, {"site": "N2", "mean": -3.41, "tensor": [[-2.21, 0, 0.24], [0, -4.81, 0], [0.13, 0, -3.21]]}, {"site": "N3", "mean": -3.41, "tensor": [[-2.3, 0, -0.05], [0, -4.6, 0], [0.12, 0, -3.31]]}, {"site": "N4", "mean": -3.31, "tensor": [[-1.65, 0, -0.24], [0, -4.46, 0], [-0.28, 0, -3.82]]}], "infrared_active_frequencies_cm-1": [90, 93, 95, 101, 126, 133, 137, 145, 148, 156, 162, 175, 178, 201, 209, 209, 236, 246, 255, 291, 315, 337, 362, 384, 411, 423, 448, 478, 489, 504, 506, 511, 531, 542, 553, 583, 594, 622, 634, 641, 679, 679, 713, 734, 752], "permittivity_that_each_adds": [0.0, 0.09, 0.0, 0.01, 0.11, 0.0, 0.0, 0.04, 0.13, 0.0, 0.02, 0.02, 0.02, 0.05, 0.01, 0.08, 0.03, 0.0, 0.34, 4.15, 0.38, 0.64, 0.79, 0.1, 0.08, 0.39, 2.99, 0.04, 0.13, 0.07, 0.34, 0.28, 0.03, 0.05, 0.16, 0.0, 0.03, 0.07, 0.01, 0.02, 0.0, 0.05, 0.03, 0.04, 0.03], "other_optical_frequencies_cm-1": [], "highest_polar_longitudinal_frequency_cm-1": 800}, "ground_state": {"method": "r²SCAN", "program": "dft", "energy_above_hull_meV_per_atom": 20, "magnetic_order": "none"}, "notes_on_the_results": {"notes": ["The k-mesh may be coarse for the vibrations. It wasn't refined further, since a small error in their forces would change the static permittivity by under 4%.", "Of the 11.9 that the ions add to the mean permittivity, 4.15 comes from the vibration at 291 cm⁻¹ (kinetic energy 75% O, 14% N and 11% Hf) and 2.99 from that at 448 cm⁻¹ (48% N and 45% O). The lowest vibration that adds 0.1 or more is at 126 cm⁻¹ (99% Hf), and adds 0.11. The polar vibrations' mean frequency, weighted by what each adds and taken over inverse squares, is 320 cm⁻¹. That leaves out those under 101 cm⁻¹, which together add only 0.10.", "The lowest optical vibration's kinetic energy is 91% Hf, and the highest one's 70% O and 29% N.", "The remaining notes are on the crystal's structure and ground state.", "The crystal lies 20 meV per atom above another structure of this formula, one from our own calculations in space group Cmc2_1."], "on_the_method": {"known_error": "In our tests against measurements, in r²SCAN, electronic permittivities over 5, in transition metals' compounds, were typically 16% too high (12 crystals), and static ones under 20 in those compounds were 13% off (10, mostly measured at room temperature)."}}, "run_times": {"this_property": ["r²SCAN DFPT Γ-point phonons, permittivity and Born charges with their ground state (16 atoms, 48 k-points, further k-points of its own for the field's response): 89 s on 16 vCPUs (AMD EPYC)."]}}